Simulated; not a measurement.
{"formula": "IrPt3Si4", "space_group": "Pm", "property": "surface energy and work function", "of": {"face": "(1 0 0)", "terminations": ["Si, with IrPt at 0.94 Å, Si at 1.88 Å and Si at 2.65 Å beneath it as cut", "Si, with 2 Pt at 1.00 Å beneath it as cut"]}, "method": {"name": "r²SCAN on a slab", "program": "dft", "known_error": "In our r²SCAN tests, work functions were 0.2 eV too low on average and up to 0.7 (37 faces of 16 crystals), and five elements' mean surface energies within 21% of measurement; compounds' are untested."}, "notes": ["The surface stress is rough: in our test on one face of a metal, it went from 0.8 to 1.9 N/m with the mesh and the thickness.", "The cut breaks 23.2 Pt–Si (2.44 to 2.65 Å), 4.6 Ir–Pt (2.82 Å), 4.6 Ir–Si (2.40 Å) and 4.6 Pt–Pt (2.83 Å) bonds per nm², for the two new faces together.", "The slab's two sides differ, so its energy and stress are their means, and any pair of numbers is in the order of the terminations.", "The slab is bare and stoichiometric. A learned potential (PET-OMat) chose its cut and starting positions, from which r²SCAN relaxed it, with its middle held. A reconstruction may have been missed, and no other thickness was tried.", "The values leave out spin–orbit coupling."], "structure": {"cell": {"a": 5.508, "b": 3.592, "c": 5.987, "beta": 90.37}, "sites": [["Ir", "1a", 0, 0, 0], ["Pt", "1a", 0.4996, 0, 0.1073], ["Pt", "1b", 0.4899, 0.5, 0.4989], ["Pt", "1b", 0.9918, 0.5, 0.6089], ["Si", "1a", 0.3135, 0, 0.7239], ["Si", "1a", 0.8245, 0, 0.3797], ["Si", "1b", 0.1668, 0.5, 0.2174], ["Si", "1b", 0.6853, 0.5, 0.8905]], "relaxed_in": "r²SCAN", "starting_structure": "a guess, made by putting other elements into another crystal's structure, and relaxing or resizing it with learned potentials", "slab": {"atoms": 24, "thickness_A": 16.5, "surface_cell": {"a": 3.59, "b": 5.99, "gamma": 90.0}}}, "values": {"mean_surface_energy_J_per_m2": 2.03, "work_function_eV": [5.14, 5.1], "mean_tensile_surface_stress_averaged_over_directions_N_per_m": 2.3, "outer_atoms_move_out_from_slab_middle_A": [{"Si": -0.13}, {"Si": -0.12}]}, "ground_state": {"method": "r²SCAN", "program": "dft", "energy_above_hull_meV_per_atom": 0, "magnetic_order": "none"}, "notes_on_the_results": {"notes": ["Another cut of this face gives 2.08 J/m², as the mean of its two sides."]}, "run_times": {"this_property": ["The learned potential PET-OMat, first guess at the structure, which DFT may not use (8 atoms): 11 s on 4 vCPUs (AMD EPYC).", "The learned potential PET-OMat, screening and relaxations of candidate slabs, 3 runs (at most 112 atoms): from 37 s (1 face) to 3.0 min (14 faces) on 16 vCPUs, summing to 4.7 min.", "r²SCAN relaxation in a fixed cell, 5 runs (cell with vacuum): from 56 s (24 atoms, 77 k-points, 6 steps) to 3.5 min (48 atoms, 42 k-points, 8 steps) on 16 vCPUs (Intel Xeon), summing to 8.9 min.", "r²SCAN single point, 9 runs: from 26 s (8 atoms, 1,920 k-points) to 1.9 min (48 atoms, 80 k-points, cell with vacuum) on 16 vCPUs, summing to 9.2 min.", "Together these used 6.1 vCPU-hours.", "These runs were for 5 cuts of its faces together."]}}